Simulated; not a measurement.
{"formula": "Sc4Pd2Zn5", "space_group": "P2/m", "property": "optical response and colour of a metal", "method": {"name": "r²SCAN", "program": "dft", "known_error": "In our tests on 21 metals, its reflectance near 633 nm missed the measured one by 4 percentage points in the median, but by 19 to 28 in copper, TiN and AuAl₂, and in an earlier test by 38 in VN."}, "notes": ["The spectrum is that of independent particles, without local fields or spin–orbit coupling. The free electrons' damping isn't calculated, but taken as 0.1 eV. The transitions between bands are smeared by 0.1 eV, and their lifetimes, which would smooth peaks and dips, are left out.", "A reflectance is a flat surface's at normal incidence, and the colour is that of its mirror reflection in daylight. They and ε are means over polarisations. The film is free-standing and has that mean ε, and the sunlight is AM1.5G. The sphere is far smaller than the wavelength, and a value for a range is a mean over photon energy.", "The lowest plasmon is taken as the first energy at which ε₁ rises through zero with an ε₂ under 2, or under 5 if that zero is sharp. The strongest peak of energy loss can lie far higher. Over 8 eV ε₁ often grazes zero, so the plasmon can be many eV wide, and another zero could have counted. Its energy hasn't been tested against measurement."], "structure": {"cell": {"a": 6.867, "b": 3.186, "c": 9.037, "beta": 93.28}, "sites": [["Sc", "2m", 0.242, 0, 0.5504], ["Sc", "2m", 0.3329, 0, 0.1238], ["Pd", "2n", 0.4364, 0.5, 0.3537], ["Zn", "1b", 0, 0.5, 0], ["Zn", "2n", 0.054, 0.5, 0.2948], ["Zn", "2n", 0.2922, 0.5, 0.8411]], "relaxed_in": "r²SCAN", "starting_structure": "a guess, made by putting other elements into a known structure and scaling its cell"}, "values": {"unscreened_plasma_energy_of_free_electrons_eV": 3.58, "least_unscreened_plasma_energy_over_polarisations_eV": 2.96, "polarisation_of_plasmon_and_onset": "in the direction in which the crystal conducts best", "lowest_plasmon_eV": 12.36, "interband_onset_eV": null, "reflectance_percent": {"450 nm": 46, "550 nm": 54, "633 nm": 65, "650 nm": 66}, "permittivity_at_633_nm": {"ε1": -9.1, "ε2": 12}, "interband_ε2": {"0.5 eV": 123, "0.75 eV": 59, "1 eV": 39, "1.25 eV": 28, "1.5 eV": 21, "2 eV": 12, "3 eV": 10, "5 eV": 8.7}, "plasmonic_quality_−ε1/ε2_at_633_nm": 0.74, "colour_CIELAB": {"L*": 79, "a*": 5, "b*": 9, "C*": 10}, "sunlight_absorbed_by_an_opaque_piece_percent": 35, "daylight_through_a_10_nm_film_percent": 36, "width_of_hyperbolic_range_eV": 0.0, "absorption_of_a_small_sphere_in_water_um2_per_um3": {"400 to 700 nm": 23, "700 to 1350 nm": 4.5}, "mean_interband_ε2_from_800_to_2500_nm": 47}, "ground_state": {"method": "r²SCAN", "program": "dft", "energy_above_hull_meV_per_atom": 111, "magnetic_order": "none"}, "notes_on_the_results": {"notes": ["The free electrons' plasma energy is 3.58 eV (4.0 along b, 3.7 along c and 3.0 perpendicular to the bc plane). The plasmon is given for light polarised in the direction in which the crystal conducts best. With the transitions between bands, the lowest plasmon lies at 12.36 eV, where that polarisation's ε₁ rises through zero and ε₂, with the free electrons' part, is 0.64.", "For light polarised in the direction in which the crystal conducts best, the ε₂ of the transitions between bands is already over 1 at 0.3 eV, the lowest energy that is looked at, so no onset is given. A clear window, in which it stays under 1 just above the plasmon, is looked for only where the plasmon lies under 5 eV.", "At 633 nm, depending on the polarisation, the reflectance runs from 61 to 67%, a contrast of 6 points.", "The absorption of a small sphere of it in water has no strong, clear peak between 0.5 and 5 eV, but rises to 61 μm² per μm³ by 5 eV. The sphere's plasmon needs ε₁ near −3.5 and a small ε₂.", "From 4.19 eV to 5.04 eV, ε₁ is negative for one polarisation and positive for another, and that is the widest of several such stretches. But to count as hyperbolic it has to be larger in size than ε₂ in both, and no such range is 0.05 eV wide. Within that stretch it comes nearest at 4.52 eV, where ε is −3.6 + 8.0i along b and 1.5 + 8.3i at 18° from c."]}, "run_times": {"this_property": ["r²SCAN single point with independent-particle optics (11 atoms, 280 k-points, 140-point k-mesh for the optics, 161 bands, k·p interpolation between the k-points): 44 s on 16 vCPUs (AMD EPYC)."]}}